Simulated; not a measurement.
{"formula": "EuIrSi3", "space_group": "I4mm", "property": "electric field gradients and quadrupole couplings", "method": {"name": "r²SCAN", "program": "dft", "known_error": "These runs use the DFT code's usual PAW data, as the ground state did."}, "notes": ["The gradients are for atoms at rest. Vzz is the tensor's principal value of largest size. A coupling is the size of eQVzz/h, for the isotope's tabulated quadrupole moment Q (Stone, IAEA, INDC(NDS)-0833, 2021). A site's number counts its element's sites in the structure's order.", "Spin–orbit coupling is left out, which can move the gradients at and beside Eu and Ir. In our tests it moved some heavy elements' by next to nothing, and Bi's in Bi₂Se₃ by over half.", "We haven't compared a gradient at Eu with measurement, so the known error doesn't cover it.", "The gradients are those of the magnetic state, whose order, uneven filling of the orbitals or slight distortion can give a site a gradient or an asymmetry that the structure's symmetry forbids. Where it makes a site's atoms differ, the largest is given. An NQR line leaves out the hyperfine field of that order, which would split it.", "The remaining notes are on the crystal's structure and ground state.", "r²SCAN puts Eu's filled 4f levels too high, which narrows the gap of a compound of divalent Eu or closes it, and its volume can be 5% too small. It also binds trivalent Eu too weakly, by about 0.6 eV for each Eu atom beyond its usual error, in our test against measurement.", "r²SCAN can choose the wrong magnetic order in a metal."], "caution": "Some of these results are doubtful; see the notes after them.", "structure": {"cell": {"a": 4.224, "c": 9.862}, "sites": [["Eu", "2a", 0, 0, 0], ["Ir", "2a", 0, 0, 0.3468], ["Si", "2a", 0, 0, 0.586], ["Si", "4b", 0, 0.5, 0.2379]], "relaxed_in": "r²SCAN", "starting_structure": "a calculated one from the Materials Project"}, "values": {"sites": {"Eu": {"Vzz_1e21_V_per_m2": 4.51, "asymmetry": 0.0, "isotope": "151Eu", "quadrupole_coupling_size_MHz": 98.5, "highest_NQR_line_MHz": 29.6}, "Ir": {"Vzz_1e21_V_per_m2": -8.21, "asymmetry": 0.0, "Vzz_axis": "along c (towards a neighbouring Si)", "isotope": "191Ir", "quadrupole_coupling_size_MHz": 162, "highest_NQR_line_MHz": 81.0}, "Si1": {"Vzz_1e21_V_per_m2": -3.94, "asymmetry": 0.0}, "Si2": {"Vzz_1e21_V_per_m2": 6.36, "asymmetry": 0.01}}}, "ground_state": {"method": "r²SCAN", "program": "dft", "energy_above_hull_meV_per_atom": 0, "magnetic_order": "antiferromagnetic"}, "notes_on_the_results": {"notes": ["By Löwdin's projections in the DFT code, Ir's d orbitals hold 8.12 electrons, and dxy + dx²−y² − (dxz + dyz)/2 − dz² is −0.04, with z along the axis of Vzz. These counts move charge from anions to cations, so they compare only between sites with like neighbours, and to about 0.03 electron. A positive imbalance makes Vzz more positive, but uneven p orbitals, which aren't counted, often outweigh it.", "The gradient at Ir is less sure than the known error says.", "At Eu, Si1 and Si2, a coarser mesh of k-points may change the gradient by up to a quarter, or by 0.04 × 10²¹ V/m² where it is small.", "The remaining notes are on the crystal's structure and ground state.", "Spin–orbit coupling takes the ground state's density of states at the Fermi level from 0.45 to 0.57 per eV per atom."]}, "run_times": {"this_property": ["r²SCAN single point with electric field gradients (10 atoms, 2,250 k-points, spin-polarised): 11 min on 4 vCPUs (Intel Xeon).", "r²SCAN single point with electric field gradients on a coarser k-mesh as a check (10 atoms, 1,152 k-points, spin-polarised): 2.7 min on 4 vCPUs (Intel Xeon).", "r²SCAN single point (10 atoms, 486 k-points, spin-polarised): 56 s on 4 vCPUs (AMD EPYC).", "Together these used 57 vCPU-minutes."]}}